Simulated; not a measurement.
{"property": "XPS core-level shifts at a defect", "host": "β-Ga₂O₃", "formula": "Ga2O3", "space_group": "C2/m", "defect": "an interstitial O", "symbol": "O_i(-2)", "charge": -2, "series": ["Core-level shifts of the host's atoms around native defects in β-Ga₂O₃"], "method": "Every value is calculated by DFT, and not measured, in the plane-wave PAW program VASP 6.6.1. The cell has 170 sites, on a lattice from r²SCAN in our DFT code, with one mean-value k-point, a cutoff of 410 eV, a finer grid for the density than usual and the PAW files Ga_d_GW and O. The start is the lowest state of this charge in an earlier search of many sites, shapes and spins, in r²SCAN and HSE06. Its relaxation is in the meta-GGA r²SCAN, as a closed shell. That state's bonds, charges and core levels are used to choose at most three atoms, within 5.5 Å of the defect. On that structure, r²SCAN, the screened hybrid HSE06 and the GGA PBEsol give each one's binding energy as the difference of two total energies (ΔSCF), without and with a whole core hole. Its electron leaves the cell, the valence electrons relax, and the atoms and the other core electrons are held. The hole has no spin, and there is no spin–orbit coupling. Such an energy holds a constant of the PAW file, so only its shift is given, from a reference in the same supercell. Our own code aligns each cell with the perfect one by its far atoms' core levels, and takes out the potential of a charged defect's images, as Kumagai and Oba's point charges (Phys. Rev. B 89, 195205) in the crystal's calculated static permittivity. Bader charges are from critic2, with the smooth valence density summed in the whole density's basins, so they can differ from all-electron ones. The warm-ups start from neutral atoms' density, which in a charged cell draws a harmless warning from VASP's mixer (BRMIX).", "definitions": "A positive shift is to a higher binding energy. It's that between two peaks of one sample, with one Fermi level, in the limit of few defects. A defect that moves the Fermi level also moves all the peaks together, which isn't counted. A charged defect's own potential is counted, with no screening by free carriers or by a nearby defect of the other sign. The initial-state part is from the Kohn–Sham core level in the ground state, and the screening part is the rest, which is negative where the electrons screen the hole better than at the reference. The final state is the one that an SCF with a closed shell reached, and there are no satellites, widths or intensities. Few atoms lie beside a dilute defect, so a shift doesn't show that its peak could be seen. A small v is a vacancy.", "lab_check": "This method missed its lab check, whose mark was a mean miss of 25%. On 36 shifts of a host's atom with one or two known bonds changed, r²SCAN's mean miss was 0.63 eV, or 56% of the measured shifts' mean size (59% in HSE06 and 52% in PBEsol). Of the 34 that were measured at 0.3 eV or more, it gave 33 the right sign and 1 almost no shift, but it gave the smaller shift of Si–H in silicon the wrong sign. All are lines of O, C, Si, Ge or As, so no metal's line was checked, and none was measured at a lone defect in a bulk crystal. They are of the same bond at a surface, at an interface or in a film, where its strain, screening and charge differ. Our shift was too large in 13 of the 14 where our defect was charged (mostly O–H), and too small in 15 of the 22 where it was neutral. On 6 shifts between two forms of a guest, mostly in heavily doped or implanted samples, r²SCAN's mean miss was 2.55 eV (89%), with every sign right. Most of that miss is from two shifts in SiO₂ between forms of opposite charge, which it made about 2.5 times too large.", "known_error": "In our tests in r²SCAN, a cell about twice as large moved 35 shifts at 16 charged defects by a mean 0.02 eV (1.5% of their mean size) and at most 0.08, and 12 shifts at 6 neutral ones by a mean 0.04 eV (6%) and at most 0.15, at a deep defect in silicon. A cutoff of 600 eV with harder PAW files for the light elements moved 20 shifts by a mean 0.01 eV (0.7%). Like atoms' core levels in the perfect cells differ by up to 0.04 eV, and mostly by under 0.01, so a shift of under 0.1 eV means little. Searching 61 defects again, with three times the random moves, found a lower state at 7 of their 183 stable charges (4%).", "lines": [{"line": "O 1s", "atom": "O1", "which": "part of the defect itself, on no site of O's own or sharing one", "neighbours_in_r²SCAN": "4 Ga at 2.03 to 2.10 Å and 3 O at 2.38 to 2.41 Å", "Bader_charge_in_r²SCAN_e": -1.34, "against": "the mean line of O's sites in the perfect crystal", "shift_eV": {"r²SCAN": -2.35, "HSE06": -2.38, "PBEsol": -2.24}, "agreement_between_methods": "The three methods agree on the sign. They span 0.14 eV, or 6% of their mean size.", "parts_in_r²SCAN_eV": {"initial_state": -2.08, "screening": -0.27}, "alignment_and_images_included_in_r²SCAN_eV": -0.53, "reference_sites_in_r²SCAN": [{"share": 0.33, "neighbours": "4 Ga at 1.87 to 2.08 Å", "Bader_charge_e": -1.31, "shift_from_the_mean_eV": 0.1}, {"share": 0.33, "neighbours": "3 Ga at 1.84 to 1.94 Å", "Bader_charge_e": -1.3, "shift_from_the_mean_eV": 0.12}, {"share": 0.33, "neighbours": "3 Ga at 1.84 to 1.94 Å", "Bader_charge_e": -1.3, "shift_from_the_mean_eV": -0.22}]}, {"line": "Ga 2p", "atom": "Ga3", "which": "the Ga whose bonds the defect changes most, or one of several such, which is on or near a site of its own, 2.1 Å from the nearest part of the defect", "neighbours_in_r²SCAN": "5 O at 1.84 to 2.05 Å", "Bader_charge_in_r²SCAN_e": 1.95, "against": "the line of Ga on the same kind of site in the perfect crystal", "shift_eV": {"r²SCAN": -1.04, "HSE06": -1.06, "PBEsol": -1.04}, "shift_from_the_mean_line_of_all_its_sites_eV": {"r²SCAN": -1.0, "HSE06": -1.02, "PBEsol": -0.97}, "agreement_between_methods": "The three methods agree on the sign. They span 0.02 eV, or 2% of their mean size.", "parts_in_r²SCAN_eV": {"initial_state": -1.04, "screening": 0.0}, "alignment_and_images_included_in_r²SCAN_eV": -0.51, "reference_sites_in_r²SCAN": [{"is_this_atom's": true, "share": 0.5, "neighbours": "4 O at 1.84 to 1.87 Å", "Bader_charge_e": 1.91, "shift_from_the_mean_eV": 0.04}, {"share": 0.5, "neighbours": "6 O at 1.94 to 2.08 Å", "Bader_charge_e": 2.0, "shift_from_the_mean_eV": -0.04}]}], "structure_in_r²SCAN": {"shape": "One O lies between the sites, with 4 Ga at 2.03 to 2.10 Å and 3 O at 2.38 to 2.41 Å. Of the host's other atoms, these have drawn together: O–Ga from 3.30 to 2.16 Å.", "largest_force_eV_per_Å": 0.04, "triplet_above_the_closed_shell_at_this_structure_and_k_point_eV": 3.12, "nearest_and_most_shifted_atoms": {"columns": "atom, x, y and z (Å from the defect's middle), Bader charge (e), and initial-state shift (eV; Ga 2p and O 1s) from its own site in the perfect crystal, or for one of the defect's own atoms from its reference", "rows": ["O1 0.000 0.000 0.000 -1.34 -2.08", "Ga2 1.679 -0.006 1.136 +1.93 -0.75", "Ga3 -1.214 -1.418 -0.852 +1.95 -1.04", "Ga4 -1.219 1.444 -0.860 +1.94 -1.01", "Ga5 -1.212 0.008 1.718 +1.97 -0.69", "O6 -1.276 1.765 0.949 -1.30 -1.35", "O7 -1.298 -1.750 0.957 -1.30 -1.38", "O8 2.324 0.001 -0.621 -1.28 -0.93", "O9 -2.370 0.014 -1.242 -1.31 -1.06", "O10 0.497 -0.002 2.671 -1.30 -0.68", "O11 0.003 -1.528 -2.301 -1.30 -0.65", "O12 0.009 1.544 -2.296 -1.30 -0.63", "Ga13 1.909 -1.555 -1.669 +1.98 -0.47", "Ga14 1.921 1.562 -1.665 +1.98 -0.48", "O15 1.440 -3.014 -0.423 -1.31 -0.41", "O16 1.459 3.022 -0.429 -1.31 -0.44", "O17 -1.487 1.640 3.491 -1.31 -1.07", "O18 -1.493 -1.644 3.496 -1.31 -1.11"]}, "primitive_cell_Å": ["0.0000 3.0398 0.0000", "-1.3888 0.0000 5.6410", "6.1283 -1.5199 0.0022"], "supercell_matrix": [[-2, -2, -1], [-4, 1, 0], [1, -1, -2]], "nearest_image_Å": 12.6}, "run_times": ["r²SCAN relaxation in VASP, with core levels and a triplet's single point (171 atoms): 1,769 s on 16 vCPUs (AMD EPYC).", "r²SCAN relaxation of the perfect cell in VASP, with core levels (170 atoms): 1,010 s on 16 vCPUs (AMD EPYC).", "r²SCAN single point in VASP, and its Bader charges in critic2, 2 runs (170 to 171 atoms): 524 to 614 s each on 16 vCPUs (AMD EPYC).", "r²SCAN single points without a core hole and with each, in VASP, from a semilocal warm-up, 3 runs (170 to 171 atoms): 1,488 to 2,180 s each on 16 vCPUs (AMD EPYC).", "HSE06 single point without a core hole, in VASP, from a semilocal warm-up, 2 runs (170 to 171 atoms): 2,408 to 3,606 s each on 16 vCPUs (AMD EPYC).", "HSE06 single point with a core hole, in VASP, from a semilocal warm-up, 7 runs (170 to 171 atoms): 2,048 to 3,583 s each on 16 vCPUs (AMD EPYC, Intel Xeon).", "PBEsol single points without a core hole and with each, in VASP, from a semilocal warm-up, 3 runs (170 to 171 atoms): 679 to 1,235 s each on 16 vCPUs (AMD EPYC, Intel Xeon).", "PBEsol single point without a core hole, in VASP, from a semilocal warm-up (170 atoms): 371 s on 16 vCPUs (AMD EPYC)."]}